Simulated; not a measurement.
{"formula": "Sc2MgHf2", "space_group": "P-3m1", "property": "relaxed structure and formation energy", "method": {"name": "r²SCAN", "program": "dft", "known_error": "On alloys and other crystals with few anions or none in our tests, it missed measured formation enthalpies by 0.05 eV per atom and volumes by 1.5% on average. Its competing phases and elements may have used any of our builds. Put on one zero, their energies agreed within 0.13 meV per atom in nine of ten, but about one magnetic run in fifty ended in another state."}, "notes": ["A learned potential took the relaxation's first steps, and DFT finished it. No distortion of lower symmetry was looked for, except any that an order of spins or orbitals brings, so the crystal may be unstable against one.", "The values with spin–orbit coupling rest on a further run, with no atom moved and the spins started along c. All the others leave it out.", "The hull is built from a list of measured and predicted phases of these elements, in the same method. Most of those were relaxed by a learned potential and then loosely by DFT, which in a few left the potential's cell as it was.", "In our tests the cohesive energies of 22 transition metals missed by 0.4 eV per atom on average, and a compound carries its elements' errors in proportion.", "The states at the Fermi level are averaged over about 0.1 eV.", "The formation energy is relative to hcp Sc (ferromagnetic in r²SCAN, unlike the real metal; the moments lower that metal by about 40 meV per Sc atom), hcp Mg and hcp Hf.", "Our list of phases has no other structure of this formula, so none was compared."], "caution": "Some of these results are doubtful; see the notes after them.", "structure": {"cell": {"a": 3.233, "c": 12.959}, "sites": [["Sc", "2d", "1/3", "2/3", 0.2087], ["Mg", "1a", 0, 0, 0], ["Hf", "2d", "1/3", "2/3", 0.5949]], "relaxed_in": "r²SCAN", "before_relaxation": {"source": "a calculated one from the Alexandria database", "space_group": "P-3m1", "cell": {"a": 3.228, "c": 12.984}, "sites": [["Sc", "2d", "1/3", "2/3", 0.2094], ["Mg", "1a", 0, 0, 0], ["Hf", "2d", "1/3", "2/3", 0.5967]]}}, "values": {"formation_energy_eV_per_atom": 0.012, "energy_above_hull_meV_per_atom": 32, "cohesive_energy_eV_per_atom": 4.49, "band_gap_eV": 0.0, "states_at_fermi_level_per_eV_per_atom": 0.65, "unenhanced_sommerfeld_coefficient_mJ_per_K2_per_mol_of_atoms": 1.53, "density_g_per_cm3": 6.67, "volume_Å3_per_atom": 23.47, "magnetic_order": "antiferromagnetic", "kind_of_order_is_decided_in_this_method": false, "net_moment_μB_per_formula_unit": 0.0, "formation_energy_with_spin_orbit_eV_per_atom": 0.01, "band_gap_with_spin_orbit_eV": 0.0, "states_at_fermi_level_with_spin_orbit_per_eV_per_atom": 0.66, "dimensions_of_bonding": 3, "is_polar": false, "nearest_neighbours_Å": {"Hf–Hf": 3.09, "Sc–Hf": 3.16, "Mg–Mg": 3.23}, "neighbours": {"Sc": "3 Hf at 3.16 Å, 6 Sc at 3.23 Å and 3 Mg at 3.29 Å [cuboctahedron]", "Mg": "6 Mg at 3.23 Å and 6 Sc at 3.29 Å [cuboctahedron]", "Hf": "9 Hf (3 at 3.09 and 6 at 3.23 Å) and 3 Sc at 3.16 Å [anticuboctahedron]"}, "lowest_mixture_of_other_formulas": [{"formula": "ScHf5", "space_group": "P-62m", "share_of_atoms": 0.48, "formation_energy_eV_per_atom": -0.006, "structure_is_from": "the Materials Project"}, {"formula": "Sc4Mg3", "space_group": "I4/mmm", "share_of_atoms": 0.467, "formation_energy_eV_per_atom": -0.036, "structure_is_from": "Alexandria"}, {"formula": "Sc", "share_of_atoms": 0.053}], "energy_above_that_mixture_meV_per_atom": 32}, "notes_on_the_results": {"notes": ["The magnetic order is undecided, since the lowest states are too close to rank with confidence. DFT often gives a metal weak moments that the real one lacks, so this one's may not be real."]}, "run_times": {"relaxation_and_ground_state": ["The learned potential PET-MAD, first guess at the structure, which DFT may not use (5 atoms): 13 s on 4 vCPUs (Intel Xeon).", "r²SCAN single point, 9 runs: from 6 s (5 atoms, 288 k-points, light settings) to 48 s (5 atoms, 900 k-points, spin-polarised) on 4 vCPUs (AMD EPYC), summing to 3.3 min.", "r²SCAN single point, 5 runs (144 k-points, spin-polarised, light settings): from 18 s (10 atoms) to 3.3 min (20 atoms) on 16 vCPUs (AMD EPYC), summing to 5.0 min.", "r²SCAN relaxation, 2 runs (5 atoms, spin-polarised): 13 s (432 k-points, 5 steps) and 33 s (900 k-points, 4 steps) on 16 vCPUs (AMD EPYC).", "r²SCAN single point with band energies (5 atoms, 900 k-points, bands at 221 k-points, spin-polarised): 28 s on 16 vCPUs (AMD EPYC).", "r²SCAN single point with density of states (5 atoms, 225 k-points, 1,800-point k-mesh for the density of states, spin-polarised): 15 s on 16 vCPUs (AMD EPYC).", "r²SCAN+SOC single point with density of states (5 atoms, 225 k-points, 1,800-point k-mesh for the density of states): 34 s on 16 vCPUs (AMD EPYC).", "Together these used 2.1 vCPU-hours."]}}